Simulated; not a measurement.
{"formula": "Na2CrO4", "space_group": "Cmcm", "property": "refractive index and optical absorption", "method": {"name": "r²SCAN by independent particles, moved to HSE06's gap, without excitons, local fields, phonons or spin–orbit coupling", "program": "dft", "known_error": "In our tests on 54 crystals with direct gaps over 1.2 eV, it missed the refractive index measured below the gap by 3% on average, while Abbe numbers were about a quarter too high, and absorption near the edge was often only half the measured."}, "notes": ["The chromate ion also absorbs light below this gap, by an excitation within the ion, so the gap is no edge of absorption. The onsets and the Abbe number are then too high, and the index too low.", "The onsets share the error of HSE06's gap. We have no test on chromates, and in our tests on 35 oxides of other early transition metals with wide gaps, HSE06 lay 1.0 eV above the measured edge of absorption on average.", "Coordinates of k are in the reciprocal axes of the conventional cell.", "The remaining notes are on the crystal's structure and ground state.", "In a chromate or an alkali metal's vanadate, the gap in r²SCAN can be too wide, as four were by 15 to 23% in our tests."], "values": {"refractive_index_at_long_wavelengths": 1.88, "electronic_permittivity": 3.55, "refractive_index_at_589_nm": 1.95, "refractive_index_at_589_nm_by_polarisation": {"along a": 1.94, "along b": 1.96, "along c": 1.95}, "birefringence_at_long_wavelengths": 0.017, "birefringence_at_589_nm": 0.02, "abbe_number": 18, "onset_of_direct_absorption_at_1_per_μm_eV": 4.28, "onset_above_band_gap_eV": 0.0, "onset_of_direct_absorption_at_10_per_μm_eV": 4.48, "direct_absorption_at_589_nm_per_μm": 0, "efficiency_of_an_ideal_solar_cell_0.5_μm_thick_by_direct_absorption_percent": 0.0}, "measured": ["Measured: refractive index 1.765 (powder, at 589 nm, least principal value, grain immersion in white light).", "Measured: refractive index 1.788 (powder, at 589 nm, greatest principal value, grain immersion in white light)."], "structure": {"cell": {"a": 5.839, "b": 9.152, "c": 7.085}, "sites": [["Na", "4a", 0, 0, 0], ["Na", "4c", 0, 0.3139, 0.25], ["Cr", "4c", 0, 0.6458, 0.25], ["O", "8f", 0, 0.2506, 0.5629], ["O", "8g", 0.2297, 0.5405, 0.25]], "relaxed_in": "r²SCAN", "starting_structure": "a measured one from the Crystallography Open Database"}, "ground_state": {"method": "r²SCAN", "program": "dft", "energy_above_hull_meV_per_atom": 0, "magnetic_order": "none"}, "notes_on_the_results": {"notes": ["Every transition is moved up by 1.16 eV, which makes the least direct gap 4.28 eV, as in HSE06. That is also its band gap.", "The transition across r²SCAN's least direct gap, at the zone-boundary point k = (0, 1, 0), is weak: its Kane energy 2|p|²/m is 0.56 eV, as a mean over polarisations (0.00 along a, 1.7 along b and 0.00 along c). No transition at that point up to 3.0 eV higher has a mean Kane energy of 1 eV.", "Some polarisation reaches 1 per μm at 4.28 eV, and at 4.49 eV all of them do, a spread of 0.22 eV. By axis, it is first reached at 4.44 eV along a, 4.28 eV along b and 4.49 eV along c.", "Up to 11 eV, the mean ε₂, smoothed, has 5 peaks, of which the lowest in energy and the most prominent are 7.3 at 4.9 eV, 5.2 at 6.8 eV, 7.3 at 8.5 eV and 3.3 at 9.7 eV."]}, "run_times": {"this_property": ["HSE06 single point with band energies (14 atoms, 36 k-points, bands at 5 k-points): 19 s on 16 vCPUs (AMD EPYC).", "r²SCAN single point with independent-particle optics, 2 runs (14 atoms, 96 k-points): 14 s (1 k-point for the optics, 33 empty bands) and 2.7 min (52 empty bands) on 4 vCPUs (AMD EPYC).", "Together these used 17 vCPU-minutes."]}}